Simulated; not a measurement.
{"formula": "Zn3ScAlO6", "space_group": "R3m", "property": "relaxed structure and formation energy", "method": {"name": "r²SCAN", "program": "dft", "known_error": "On oxides and halides in our tests, it missed measured formation enthalpies by 0.07 eV per atom and volumes by 1% on average. Its competing phases and elements may have used any of our builds. Put on one zero, their energies agreed within 0.13 meV per atom in nine of ten, but about one magnetic run in fifty ended in another state."}, "notes": ["A learned potential took the relaxation's first steps, and DFT finished it. No distortion of lower symmetry was looked for, except any that an order of spins or orbitals brings, so the crystal may be unstable against one.", "The hull is built from a list of measured and predicted phases of these elements, in the same method. Most of those were relaxed by a learned potential and then loosely by DFT, which in a few left the potential's cell as it was.", "In our tests the cohesive energies of 22 transition metals missed by 0.4 eV per atom on average, and a compound carries its elements' errors in proportion.", "A label such as Zn1 counts that element's sites, in the structure's order.", "Our list of phases has no other structure of this formula, so none was compared.", "The gap in r²SCAN is typically 20 to 30% too narrow, by our tests."], "structure": {"cell": {"a": 3.216, "c": 41.128}, "sites": [["Zn", "3a", 0, 0, 0], ["Zn", "3a", 0, 0, 0.1242], ["Zn", "3a", 0, 0, 0.5213], ["Sc", "3a", 0, 0, 0.2607], ["Al", "3a", 0, 0, 0.3954], ["O", "3a", 0, 0, 0.0621], ["O", "3a", 0, 0, 0.172], ["O", "3a", 0, 0, 0.3495], ["O", "3a", 0, 0, 0.4413], ["O", "3a", 0, 0, 0.5689], ["O", "3a", 0, 0, 0.9525]], "relaxed_in": "r²SCAN", "before_relaxation": {"source": "a calculated one, made by putting other elements into a structure from the Materials Project or the Crystallography Open Database and relaxing it with the learned potential PET-OMat", "space_group": "R3m", "cell": {"a": 3.256, "c": 41.69}, "sites": [["Zn", "3a", 0, 0, 0], ["Zn", "3a", 0, 0, 0.1242], ["Zn", "3a", 0, 0, 0.5218], ["Sc", "3a", 0, 0, 0.2609], ["Al", "3a", 0, 0, 0.3955], ["O", "3a", 0, 0, 0.0622], ["O", "3a", 0, 0, 0.1721], ["O", "3a", 0, 0, 0.3498], ["O", "3a", 0, 0, 0.4412], ["O", "3a", 0, 0, 0.5694], ["O", "3a", 0, 0, 0.9524]]}}, "values": {"formation_energy_eV_per_atom": -2.504, "energy_above_hull_meV_per_atom": 38, "cohesive_energy_eV_per_atom": 5.15, "band_gap_eV": 2.61, "gap_is_direct": true, "least_direct_gap_eV": 2.61, "density_g_per_cm3": 4.92, "volume_Å3_per_atom": 11.16, "magnetic_order": "none", "dimensions_of_bonding": 3, "is_polar": true, "nearest_neighbours_Å": {"Al–O": 1.86, "Zn–O": 1.95, "Sc–O": 2.12}, "neighbours": {"Zn1 and Zn2": "5 O (4 at 1.95 to 1.97 and 1 at 2.55 Å)", "Zn3": "4 O (1 at 1.96 and 3 at 1.97 Å) [ZnO₄ tetrahedron]", "Sc": "6 O (3 at 2.12 and 3 at 2.13 Å) [ScO₆ octahedron, angles 82 to 98°]", "Al": "5 O (3 at 1.86 and 2 at 1.89 Å) [AlO₅ trigonal bipyramid]", "O1": "3 Al at 1.86 Å and 2 Zn at 2.55 Å", "O2": "4 Zn at 1.97 Å", "O3 and O4": "1 Al at 1.89 Å and 3 Zn at 1.97 Å", "O5 and O6": "1 Zn at 1.95 to 1.96 Å and 3 Sc at 2.12 to 2.13 Å"}, "shortest_distances_of_other_pairs_Å": {"Zn–Al": 3.16, "Zn–Zn": 3.21, "Sc–Sc": 3.22, "Al–Al": 3.22, "Zn–Sc": 3.52}, "lowest_mixture_of_other_formulas": [{"formula": "ZnO", "space_group": "P6_3mc", "share_of_atoms": 0.455, "formation_energy_eV_per_atom": -1.636, "structure_is_from": "the Materials Project"}, {"formula": "ZnAl2O4", "space_group": "Fd-3m", "share_of_atoms": 0.318, "formation_energy_eV_per_atom": -2.897, "structure_is_from": "the Materials Project"}, {"formula": "Sc2O3", "space_group": "Ia-3", "share_of_atoms": 0.227, "formation_energy_eV_per_atom": -3.857, "structure_is_from": "the Materials Project"}], "energy_above_that_mixture_meV_per_atom": 38}, "notes_on_the_results": {"notes": ["Through its 5 O, Zn1 shares edges with 3 Al, and corners with 7 Zn (Zn–O–Zn 109 to 180°) and 3 Sc. Through its 5 O, Zn2 shares edges with 3 Al, and corners with 10 Zn (Zn–O–Zn 109 to 180°). Through its 4 O, Zn3 shares corners with 9 Zn (Zn–O–Zn 109°) and 3 Sc. Through its 6 O, Sc shares edges with 6 Sc, and corners with 6 Zn. Through its 5 O, Al shares edges with 6 Zn, and corners with 6 Al (Al–O–Al 120°).", "The formation energy is relative to hcp Zn, hcp Sc (ferromagnetic in r²SCAN, unlike the real metal; the moments lower that metal by about 40 meV per Sc atom), fcc Al and O₂ molecules.", "No moments survive from a start with parallel spins.", "The band gap is direct, at Γ."]}, "run_times": {"relaxation_and_ground_state": ["r²SCAN single point, 2 runs (11 atoms): 10 s (100 k-points, spin-polarised) and 15 s (361 k-points) on 4 vCPUs (AMD EPYC).", "r²SCAN relaxation (11 atoms, 100 k-points, 4 steps): 11 s on 4 vCPUs (AMD EPYC).", "r²SCAN single point with band energies, 2 runs (11 atoms, 100 k-points): 7 s (bands at 7 k-points) and 17 s (bands at 63 k-points) on 4 vCPUs (AMD EPYC).", "Together these used 4.0 vCPU-minutes."]}}